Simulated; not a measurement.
{"formula": "Sc2Rh3Ge5", "space_group": "Cmc2_1", "property": "Bader charges", "method": {"name": "r²SCAN, with Bader's analysis of the density", "program": "our DFT code", "known_error": "In our tests on over 100 crystals, our DFT code's and VASP's mean charges of an element differed by 0.01 e in the median, and by about 0.3 e at most, in perchlorates, where our DFT code's match a calculation with all the electrons."}, "notes": ["Sites are numbered by element in the order of the structure's list, and are given only where an element's atoms differ by 0.05 e or more.", "A Bader charge is not an oxidation state: in a salt it's usually smaller, and in an alloy it also counts how the atoms share the space.", "Our own script averages the atoms' charges, and gives any maximum of the density on a bond between two like atoms of a non-metal or metalloid to those atoms.", "Electrons between the atoms, as in an electride, count as an atom's unless the density has a maximum there."], "caution": "The crystal's structure or ground state is in some doubt; see the notes after the results.", "structure": {"cell": {"a": 4.085, "b": 24.092, "c": 6.68}, "sites": [["Sc", "4a", 0, 0.0206, 0], ["Sc", "4a", 0, 0.3246, 0.0117], ["Rh", "4a", 0, 0.1058, 0.2666], ["Rh", "4a", 0, 0.2799, 0.5005], ["Rh", "4a", 0, 0.4462, 0.2174], ["Ge", "4a", 0, 0.101, 0.6352], ["Ge", "4a", 0, 0.2066, 0.2204], ["Ge", "4a", 0, 0.2084, 0.783], ["Ge", "4a", 0, 0.3849, 0.5247], ["Ge", "4a", 0, 0.4551, 0.8348]], "relaxed_in": "r²SCAN", "starting_structure": "a calculated one from the Alexandria database"}, "values": {"mean_charges_e": {"Sc": 1.59, "Rh": -0.97, "Ge": -0.06}, "charges_of_unlike_sites_e": {"Rh1": -0.98, "Rh2": -0.84, "Rh3": -1.09, "Ge1": -0.11, "Ge2": 0.03, "Ge3": -0.11, "Ge4": 0.13, "Ge5": -0.22}, "mean_basin_volumes_Å3": {"Sc": 11.1, "Rh": 19.3, "Ge": 16.9}}, "ground_state": {"method": "r²SCAN", "program": "our DFT code", "energy_above_hull_meV_per_atom": 43, "magnetic_order": "none"}, "notes_on_the_results": {"notes": ["The remaining notes are on the crystal's structure and ground state.", "Learned potentials relaxed some other structures of this formula and put them higher, and DFT didn't calculate them, so one may still be lower."]}, "run_times": {"this_property": ["Our DFT code, r²SCAN single point with Bader charges (20 atoms, 336 k-points): 55 s on 16 vCPUs (Intel Xeon)."]}}